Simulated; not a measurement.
{"formula": "W3Mo4Cr", "space_group": "P4/mmm", "property": "relaxed structure and formation energy", "method": {"name": "r²SCAN", "program": "dft", "known_error": "On magnetic metals in our tests, it missed measured formation enthalpies by 0.08 eV per atom and volumes by 2% on average. Its competing phases and elements may have used any of our builds. Put on one zero, their energies agreed within 0.13 meV per atom in nine of ten, but about one magnetic run in fifty ended in another state."}, "notes": ["A learned potential took the relaxation's first steps, and DFT finished it. No distortion of lower symmetry was looked for, except any that an order of spins or orbitals brings, so the crystal may be unstable against one.", "The values with spin–orbit coupling rest on a further run, with no atom moved and the spins started along c. All the others leave it out.", "The hull is built from a list of measured and predicted phases of these elements, in the same method. Most of those were relaxed by a learned potential and then loosely by DFT, which in a few left the potential's cell as it was.", "In our tests the cohesive energies of 22 transition metals missed by 0.4 eV per atom on average, and a compound carries its elements' errors in proportion.", "The states at the Fermi level are averaged over about 0.1 eV.", "A label such as W1 counts that element's sites, in the structure's order.", "The formation energy is relative to bcc W, bcc Mo and antiferromagnetic bcc Cr.", "Our list of phases has no other structure of this formula, so none was compared.", "r²SCAN puts the magnetic metals Cr, Fe and Co too low in energy beside many of their compounds, so one that has been made can seem unstable, most of all where that element is among its competing phases. In our tests, the formation energies of CoSb, Co₂P, Zr₂Co, HfCo₂, FeGe, FeSi and Cr₃Si lay about 0.1 to 0.2 eV per atom above measured ones, but those of Pt's alloys with Cr or Fe (CrPt₃, FePt, FePt₃ and Fe₃Pt) lay about as far below.", "r²SCAN can give a metal moments that are too large, or that the real one lacks, and can choose the wrong order."], "caution": "Some of these results are doubtful; see the notes after them.", "values": {"formation_energy_eV_per_atom": 0.068, "energy_above_hull_meV_per_atom": 74, "cohesive_energy_eV_per_atom": 6.17, "band_gap_eV": 0.0, "states_at_fermi_level_per_eV_per_atom": 0.53, "unenhanced_sommerfeld_coefficient_mJ_per_K2_per_mol_of_atoms": 1.24, "density_g_per_cm3": 13.41, "volume_Å3_per_atom": 15.28, "magnetic_order": "ferromagnetic", "kind_of_order_is_decided_in_this_method": false, "net_moment_μB_per_formula_unit": 0.21, "formation_energy_with_spin_orbit_eV_per_atom": 0.076, "band_gap_with_spin_orbit_eV": 0.0, "states_at_fermi_level_with_spin_orbit_per_eV_per_atom": 0.5, "dimensions_of_bonding": 3, "is_polar": false, "nearest_neighbours_Å": {"Mo–Cr": 2.66, "W–Mo": 2.72}, "neighbours": {"W1": "8 Mo at 2.72 Å and 6 W (4 at 3.13 and 2 at 3.18 Å)", "W2": "8 Mo (4 at 2.72 and 4 at 2.73 Å), 1 Cr at 3.06 Å and 5 W (4 at 3.13 and 1 at 3.18 Å)", "Mo1": "8 W (4 at 2.72 and 4 at 2.73 Å) and 6 Mo (4 at 3.13 and 2 at 3.17 Å)", "Mo2": "4 Cr at 2.66 Å, 4 W at 2.72 Å and 6 Mo (1 at 2.97, 4 at 3.13 and 1 at 3.17 Å)", "Cr": "8 Mo at 2.66 Å, 2 W at 3.06 Å and 4 Cr at 3.13 Å"}, "lowest_mixture_of_other_formulas": [{"formula": "WMo", "space_group": "Pm-3m", "share_of_atoms": 0.75, "formation_energy_eV_per_atom": -0.008, "structure_is_from": "OQMD"}, {"formula": "Cr", "share_of_atoms": 0.125}, {"formula": "Mo", "share_of_atoms": 0.125}], "energy_above_that_mixture_meV_per_atom": 74}, "structure": {"cell": {"a": 3.13, "c": 12.48}, "sites": [["W", "1a", 0, 0, 0], ["W", "2g", 0, 0, 0.255], ["Mo", "2h", 0.5, 0.5, 0.1272], ["Mo", "2h", 0.5, 0.5, 0.3812], ["Cr", "1b", 0, 0, 0.5]], "relaxed_in": "r²SCAN", "before_relaxation": {"source": "a calculated one from the Alexandria database", "space_group": "P4/mmm", "cell": {"a": 3.147, "c": 12.542}, "sites": [["W", "1a", 0, 0, 0], ["W", "2g", 0, 0, 0.2553], ["Mo", "2h", 0.5, 0.5, 0.1275], ["Mo", "2h", 0.5, 0.5, 0.382], ["Cr", "1b", 0, 0, 0.5]]}}, "notes_on_the_results": {"notes": ["The magnetic order is undecided, since the lowest states are too close to rank with confidence."]}, "run_times": {"relaxation_and_ground_state": ["The learned potential PET-OMat, first guess at the structure, which DFT may not use (8 atoms): 9 s on 4 vCPUs (AMD EPYC).", "r²SCAN single point, 12 runs: from 8 s (8 atoms, 256 k-points, light settings) to 47 s (8 atoms, 726 k-points, spin-polarised) on 4 vCPUs (AMD EPYC), summing to 4.8 min.", "r²SCAN single point (16 atoms, 128 k-points, spin-polarised, light settings): 32 s on 16 vCPUs (AMD EPYC).", "r²SCAN relaxation, 5 runs (8 atoms): from 6 s (726 k-points, 4 steps) to 24 s (256 k-points, spin-polarised, 7 steps) on 16 vCPUs, summing to 91 s.", "r²SCAN relaxation (8 atoms, 288 k-points, 5 steps): 20 s on 4 vCPUs (AMD EPYC).", "r²SCAN single point, 3 runs (spin-polarised, light settings): from 40 s (8 atoms, 256 k-points) to 91 s (16 atoms, 128 k-points) on 4 vCPUs (AMD EPYC), summing to 3.5 min.", "r²SCAN single point, 7 runs (16 atoms, 128 k-points, spin-polarised, light settings): 28 to 99 s each on 16 vCPUs (AMD EPYC), summing to 7.4 min.", "r²SCAN relaxation, 2 runs (16 atoms, 144 k-points, spin-polarised, 6 steps): 93 s to 2.7 min each on 16 vCPUs (AMD EPYC).", "r²SCAN single point with band energies (8 atoms, 726 k-points, bands at 198 k-points, spin-polarised): 24 s on 16 vCPUs (AMD EPYC).", "r²SCAN single point with density of states (8 atoms, 243 k-points, 1,944-point k-mesh for the density of states, spin-polarised): 22 s on 16 vCPUs (AMD EPYC).", "r²SCAN+SOC single point with density of states (8 atoms, 243 k-points, 1,944-point k-mesh for the density of states): 37 s on 16 vCPUs (AMD EPYC).", "Together these used 4.6 vCPU-hours."]}}